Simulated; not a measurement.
{"formula": "Dy2OS2", "space_group": "P2_1/c", "property": "point defect", "of": {"defect": "S on O's site"}, "method": {"name": "r²SCAN supercell at one k-point, searched from several starting structures in PBEsol, relaxed in VASP, given its energies by single points in our DFT code, corrected for its size, and set against HSE06's band edges", "program": "VASP 6.6.1 for the supercells' structures, with our DFT code for their energies, our DFT code for the band edges and the permittivity, and pydefect 0.10.1 for the correction", "known_error": "This sort of defect wasn't checked systematically, but donors' levels deeper than 0.1 eV were 0.4 eV from measured ones on average, and anion vacancies' 0.6 eV; formation energies were 0.5 eV off for Schottky and Frenkel pairs, nearly all in halides, and a like calculation of neutral oxygen vacancies was 0.8 eV off. All those tests but the oxygen vacancies' had VASP's energies for the supercells, and not our DFT code's. The cells weren't relaxed again in our DFT code, which would usually change the energies only slightly."}, "notes": ["Charges from +2 to −2 were calculated, in a supercell of 60 atoms whose images lie 9.7 Å apart. There, at one mean-value k-point, away from Γ, VASP relaxed 17 defect structures with PBEsol, and then, with r²SCAN, the best at each charge that the defect held. A relaxation stops, often at its first step in the second functional, once it is predicted to gain under 4 meV more in the first or 8 meV in the second, and that gain is counted. One that runs out of steps may have up to 50 meV left. The size correction (after Kumagai and Oba) uses a static permittivity of 15.8 to 16.8 by axis.", "Aligned by the mean electrostatic potential, HSE06's valence-band top lies 0.41 eV below r²SCAN's, and its conduction-band bottom 0.18 eV above r²SCAN's, whose gap is 2.96 eV with the supercell's settings. The 4f electrons of Dy are held in the core, so any band edge, level or trapping that they would bring is left out. Unless it is said below, a deep level stays put while those edges move, so its depth changes by that edge's shift.", "O₂ is taken as no richer than at 1000 K and 1 bar, and all else is at 0 K.", "An electron that might trap itself beside it wasn't sought. Only the nearest neighbours are listed, so longer bonds may be left out. HSE06 often makes so wide a gap too narrow, by a few tenths of an eV or, in the widest, by over 2 eV, so levels may lie further from one edge or both than is given, and one just inside the true gap may be missed. The edges' error also passes into the formation energies of charged states, and of those with a shallow or localised carrier.", "The remaining notes are on the crystal's structure and ground state.", "Dy is calculated as trivalent, with its 4f electrons held in the core, so their moment and levels are left out. Its PAW file is pslibrary's, regenerated with an added f projector that was set by agreement with VASP.", "The gap in r²SCAN is usually too narrow, but the 4f levels that are left out, above all Pr's and Tb's, can really lie inside a wide gap, and make the real one narrower still."], "caution": "Some of these results are doubtful; see the notes after them.", "values": {"host_band_gap_eV": 3.54, "stable_charges": [2, 0], "transition_levels": [{"charges": "+2/0", "above_valence_band_eV": 0.64, "below_conduction_band_eV": 2.9}], "formation_energy_with_fermi_level_at_valence_band_top_eV": {"+2": 0.33, "0": 1.61}, "formation_energy_with_fermi_level_in_mid_gap_eV": 1.61, "growth_for_these_energies": {"favours_the_defect": "most", "chemical_potentials_from_elements_at_0_K_eV": {"S": 0.0, "O": -2.87}, "in_equilibrium_with": ["the phases into which the crystal would decompose, in its place", "solid Dy₂O₂S from the Materials Project", "solid Dy₂S₃ (structure by analogy)"]}}, "structure": {"cell": {"a": 8.256, "b": 6.879, "c": 6.849, "beta": 99.44}, "sites": [["Dy", "4e", 0.0763, 0.1434, 0.3218], ["Dy", "4e", 0.3613, 0.5539, 0.2497], ["O", "4e", 0.1166, 0.0871, 0.6498], ["S", "4e", 0.1801, 0.6344, 0.5754], ["S", "4e", 0.4236, 0.2229, 0.4697]], "relaxed_in": "r²SCAN", "starting_structure": "a measured one from the Crystallography Open Database"}, "ground_state": {"method": "r²SCAN", "program": "our DFT code", "energy_above_hull_meV_per_atom": 9, "magnetic_order_without_4f_moments": "none"}, "notes_on_the_results": {"notes": ["The formation energies and levels are from single points in our DFT code with r²SCAN, at the same k-point, on the structures that VASP relaxed: the perfect cell's and the defect's at charges of +2, +1 and 0, and also as the trapped hole distorts it. The elements' energies are our DFT code's too, as the chemical potentials are. The structures, the spins, the orbitals that decide which states count and the relaxation that follows a capture are VASP's. So are r²SCAN's own gap and band edges above. Our DFT code holds the 4f electrons of Dy in the core too, with an f projector that was set by agreement with VASP.", "The level (+2/0) takes more than one electron at once (negative U), and there the charge +1 lies 0.13 eV higher with its hole self-trapped (and its self-interaction taken out).", "At a charge of 0, it has 4 Dy at 2.51 to 2.57 Å and 1 O at 3.02 Å, where O had 4 Dy at 2.24 to 2.28 Å and 1 O at 2.84 Å. At a charge of +2, it has 1 S at 2.08 Å, where O had 4 Dy at 2.24 to 2.28 Å (of which 4 Dy are now 2.57 to 3.56 Å away), and lies 1.2 Å off the site, and one Dy atom has moved 0.7 Å away from the defect's site.", "These energies put the crystal 9 meV per atom above its competing phases of other formulas, which is within the functional's error, so it is taken as level with them, which narrows the chemical potentials' range or fixes them.", "The following capture's numbers are only for information, and aren't settled, since one of its two states is never stable. At a charge of +1 the defect can capture an electron from the conduction-band bottom, which frees 3.03 eV. The atoms then move, by 4.3 amu^½ Å in mass-weighted distance, and give 0.81 eV to phonons, so the emission peaks at 2.22 eV. Of that relaxation, 0.19 eV is the correction for the cell's size, mostly for the ions' polarisation beyond it. The motion and its forces are only those within the cell. By the forces that set off that motion, the phonons' mean energy is 32 meV, and so the Huang–Rhys factor is 25. That makes the band 0.38 eV wide at half its height in the cold, and 0.51 eV at 300 K. The two states' parabolas cross 1.5 eV up, which is the classical barrier to capture without light. Any error in HSE06's gap passes into these energies. This capture is at the level (+1/0), 0.51 eV above the valence-band top and 3.03 eV below the conduction-band bottom. That isn't among the levels above, since the state at a charge of +1 misses being stable by 0.13 eV where it comes nearest. In that state the hole traps itself. It is shared by two S, which close from 3.14 to 2.76 Å and hold 33% and 24% of its orbital.", "With the Fermi level at the valence-band top, the formation energy is 1.10 eV at a charge of +1. By these runs that charge is never stable."]}, "run_times": {"this_property": ["Our DFT code, r²SCAN single point (20 atoms, 30 k-points): 12 s on 4 vCPUs (AMD EPYC).", "Our DFT code, HSE06 single point with band energies (20 atoms, 30 k-points, bands at 1 k-point): 2.5 min on 16 vCPUs (AMD EPYC).", "Our DFT code, r²SCAN single point with band energies (20 atoms, 54 k-points, bands at 4 k-points): 19 s on 4 vCPUs (AMD EPYC).", "Our DFT code, r²SCAN DFPT Γ-point phonons, permittivity and Born charges with their ground state (20 atoms, 30 k-points, 288-point k-mesh for the field's response in a reduced basis): 11 min on 16 vCPUs (AMD EPYC).", "pydefect, finite-size charge corrections, 22 runs: 2 to 7 s each on 4 vCPUs, summing to 68 s.", "Our DFT code, r²SCAN single point, 5 runs (60 atoms, 1 k-point): from 11 s to 58 s on 16 vCPUs (Intel Xeon), summing to 2.2 min.", "Our DFT code, r²SCAN single point with band energies (20 atoms, 54 k-points, bands at 13 k-points): 17 s on 16 vCPUs (Intel Xeon).", "Its runs, timed or not, include those on the perfect crystal, and any on an element, but not those behind its hull of competing phases."]}}